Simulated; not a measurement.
{"material": "amorphous Sn₁₄Te₈₆", "family": "selector and phase-change alloys", "design": {"base": "Te", "second": "Sn", "second_percent": 14, "third": null, "third_percent": 0, "fourth": null, "fourth_percent": 0}, "nominal_atomic_percent": {"Sn": 14.0, "Te": 86.0}, "method": "One cell of this glass, which learned potentials quenched from the melt and DFT then relaxed. One cell's values scatter about the glass's. The melts were cooled under a load, which was chosen to bring six trial glasses near their measured densities. So fast a quench leaves more disorder than a real glass has, and the composition may really crystallise or unmix. VASP then calculated the cells in r²SCAN+rVV10 at one k-point, without spin. A cell counts as relaxed if no force is over 0.15 eV/Å. A learned potential proposes how the ions follow a strain or a field, and directions in which it slides are pinned. That can leave one cell's modulus a fifth too high. The moduli are Voigt's averages, an upper bound. Neighbours are counted within 0.4 Å of the sum of their covalent radii but not across four-membered rings, and their means are over the atoms. The mean bond length averages each kind of bond's median. The formation energy is from the elements' crystals and molecules, whose runs had their own cutoff and k-meshes, with no correction. The electrons' responses are plain r²SCAN's. The spectrum is of independent electrons on a finer mesh, with the empty bands raised by HSE06's shift. Tauc's line is fitted where α is 100,000 to 400,000 per cm. The index is at 1550 nm, from that spectrum alone. The index leaves out the defects' absorption, below the Tauc gap or under 0.25 eV in r²SCAN. A nearly gapless cell's index can be a fifth from the others'.", "check_against_measurements": {"summary": "Against measurements on chalcogenide films and glasses, this method's mean error, and its root-mean-square error in a change, were: density 3% low and 4% (32 cases, and 1 with no value); Young's modulus 14% low and 20% (32 cases); index 7% high and 11% (18 cases); dielectric constant κ 4% high and 24% (8 cases, and 2 with no value); Tauc gap 22% low and 29% (27 cases). Over amorphous materials of all sorts, they were 1% high and 2% for 50 bond lengths, and 1% high and 13% for 53 coordination numbers. Between like materials the Tauc gap did no better than predicting no change. There were too few cases to judge dielectric constant κ. No formation energy or thermal conductivity was compared.", "properties": {"density": {"bar": "met", "least_change_taken_as_resolved": "10%"}, "Young's modulus": {"bar": "missed, with an error in a change of 20%, against a bar of 13% and 44% for predicting no change", "least_change_taken_as_resolved": "22%"}, "refractive index": {"bar": "missed, with an error in a change of 11%, against a bar of 3.5% and 22% for predicting no change", "least_change_taken_as_resolved": "13%"}, "mean bond length": {"bar": "missed, with an error in a change of 2.7% among films, against a bar of 2% and 22% for predicting no change", "least_change_taken_as_resolved": "4%"}, "mean coordination number": {"bar": "missed, with an error in a change of 13% (15% among films), against a bar of 10% and 69% for predicting no change", "least_change_taken_as_resolved": "17%"}}, "failed": {"Tauc gap, between like materials": "an error in a change of 29%, against a bar of 9% and 24% for predicting no change"}}, "atoms_in_the_cell": {"Sn": 14, "Te": 86}, "density_g_per_cm3": 5.986, "youngs_modulus_gpa": 23.672, "mean_coordination": 2.72, "mean_bond_length_angstrom": 2.933, "formation_energy_ev_per_atom": 0.031, "refractive_index": 5.475, "bulk_modulus_gpa": 20.335, "shear_modulus_gpa": 9.063, "hse06_gap_between_levels_at_gamma_ev": 0.318, "failures": ["It gave no response to a field. Its gap in r²SCAN is under 0.25 eV, which is too narrow for a finite field."], "structure_from_the_learned_potential": {"cubic_cell_side_angstrom": 15.088, "positions_angstrom": {"Sn": [[3.176, 10.741, 9.073], [10.316, 7.81, 14.073], [5.523, 13.382, 5.011], [1.744, 5.364, 2.612], [12.502, 13.604, 14.574], [9.053, 12.317, 13.549], [3.194, 8.629, 13.451], [6.806, 6.786, 11.894], [9.47, 10.494, 2.517], [4.448, 2.612, 4.369], [9.954, 4.528, 10.701], [11.535, 12.015, 8.516], [11.962, 7.741, 3.103], [6.508, 9.242, 0.156]], "Te": [[5.982, 0.272, 2.976], [9.831, 15.057, 14.458], [4.529, 8.347, 10.534], [6.789, 10.861, 4.821], [12.872, 2.661, 7.428], [14.124, 5.92, 9.539], [15.068, 11.766, 15.08], [6.482, 2.213, 7.25], [11.619, 12.709, 11.691], [12.712, 5.96, 11.899], [14.652, 10.719, 6.33], [4.286, 11.577, 13.639], [13.365, 10.363, 1.983], [8.902, 13.488, 8.309], [5.702, 6.351, 3.54], [2.843, 12.575, 4.447], [7.774, 2.283, 10.904], [4.057, 3.749, 1.661], [7.305, 13.713, 11.534], [5.046, 4.406, 8.242], [5.89, 8.086, 7.669], [2.332, 13.322, 7.786], [0.561, 9.493, 3.931], [4.065, 9.785, 6.16], [0.923, 7.007, 12.637], [10.314, 5.923, 4.77], [0.37, 13.501, 2.174], [12.94, 14.665, 2.365], [5.203, 6.758, 14.372], [0.453, 4.346, 14.813], [14.359, 10.148, 9.976], [8.296, 6.72, 9.063], [3.687, 12.125, 1.771], [2.173, 8.31, 1.286], [3.163, 5.421, 5.418], [1.421, 11.03, 11.511], [1.915, 1.63, 7.124], [8.909, 5.31, 13.294], [5.842, 11.47, 10.649], [8.828, 13.895, 5.313], [1.651, 8.835, 7.524], [3.828, 15.026, 1.222], [2.979, 5.899, 10.357], [9.965, 8.645, 10.132], [12.181, 3.933, 4.37], [7.404, 7.738, 5.25], [13.441, 14.574, 5.628], [5.472, 4.094, 11.036], [0.103, 2.97, 3.643], [11.94, 8.526, 7.888], [7.419, 11.097, 8.236], [11.186, 10.793, 0.137], [14.476, 7.022, 4.426], [14.446, 2.074, 0.983], [13.854, 13.895, 8.365], [9.104, 3.064, 7.574], [12.58, 9.997, 12.079], [7.402, 3.611, 1.19], [12.077, 11.963, 5.451], [1.909, 13.946, 10.872], [8.676, 7.781, 1.47], [8.193, 9.394, 12.578], [1.776, 0.814, 4.229], [9.505, 13.797, 2.423], [14.479, 8.068, 14.846], [1.049, 4.213, 6.876], [4.94, 14.255, 7.686], [12.088, 5.684, 7.647], [1.467, 3.353, 11.298], [5.454, 14.35, 13.7], [1.483, 14.242, 13.71], [10.769, 0.871, 6.434], [10.559, 0.491, 11.776], [4.585, 9.267, 2.512], [7.46, 12.11, 1.123], [14.272, 0.684, 13.338], [12.654, 6.09, 0.598], [10.491, 1.986, 3.246], [6.738, 2.137, 13.505], [10.525, 9.427, 5.659], [7.255, 3.961, 3.968], [12.142, 3.126, 12.16], [10.203, 3.462, 0.882], [3.062, 1.491, 10.097], [2.82, 3.231, 13.854], [13.267, 1.266, 9.835]]}}, "structure_relaxed_by_dft": {"cubic_cell_side_angstrom": 15.191, "positions_angstrom": {"Sn": [[3.419, 10.857, 8.983], [10.513, 7.882, 14.263], [5.68, 13.444, 4.878], [1.786, 5.278, 2.68], [12.591, 13.934, 14.464], [9.152, 12.326, 13.442], [3.246, 8.122, 13.853], [6.821, 6.683, 11.99], [9.458, 11.178, 2.329], [4.43, 2.378, 4.337], [10.393, 4.83, 10.821], [11.507, 12.146, 8.534], [11.933, 7.802, 3.229], [6.519, 9.35, 0.122]], "Te": [[5.79, 0.106, 2.645], [9.897, 15.124, 14.453], [4.365, 8.197, 10.894], [6.912, 10.895, 4.674], [13.061, 2.765, 7.432], [14.091, 6.089, 9.565], [0.078, 12.116, 14.348], [6.683, 2.508, 6.996], [12.003, 12.966, 11.613], [12.668, 6.293, 11.957], [14.558, 10.992, 6.511], [4.261, 10.778, 13.838], [13.415, 10.27, 2.335], [8.961, 13.675, 8.476], [6.048, 5.987, 3.839], [2.966, 12.484, 4.432], [7.56, 2.298, 11.493], [4.13, 3.775, 1.783], [6.901, 14.022, 11.31], [4.882, 4.638, 8.314], [5.978, 8.268, 7.749], [2.517, 13.396, 7.732], [0.213, 9.549, 4.212], [4.339, 10.017, 6.143], [0.762, 7.281, 12.815], [10.378, 5.7, 4.443], [0.257, 12.94, 1.881], [13.189, 14.548, 2.159], [5.472, 6.543, 14.625], [0.521, 4.377, 15.049], [14.57, 10.03, 10.012], [8.522, 6.756, 9.381], [3.718, 11.838, 1.769], [2.227, 8.176, 1.465], [3.379, 5.259, 5.544], [1.552, 11.06, 11.383], [1.875, 1.741, 7.275], [9.102, 5.383, 13.418], [6.178, 11.356, 10.734], [8.853, 14.251, 5.396], [1.616, 9.142, 7.479], [3.426, 14.722, 1.243], [2.87, 6.15, 9.802], [10.095, 8.887, 10.23], [12.708, 4.161, 4.45], [7.581, 7.591, 5.566], [13.272, 14.982, 5.733], [5.377, 4.145, 11.121], [0.176, 2.828, 3.704], [11.966, 8.543, 7.865], [7.584, 11.238, 8.252], [11.406, 11.216, 15.172], [14.35, 6.877, 4.617], [14.674, 1.937, 0.991], [13.896, 14.08, 8.304], [8.981, 2.979, 8.471], [12.876, 10.396, 12.297], [7.714, 3.917, 1.231], [12.022, 12.159, 5.475], [2.039, 13.972, 10.685], [9.019, 8.297, 1.662], [8.237, 9.353, 12.646], [1.807, 0.696, 4.438], [9.155, 14.886, 2.595], [14.485, 8.29, 15.033], [1.07, 4.339, 6.981], [5.002, 14.688, 7.368], [12.005, 5.54, 7.845], [1.247, 3.057, 11.632], [5.069, 14.448, 13.478], [1.607, 14.411, 13.62], [10.778, 1.162, 6.627], [10.449, 0.686, 11.808], [4.724, 9.017, 2.552], [7.356, 12.177, 0.613], [14.312, 0.988, 13.329], [12.711, 6.223, 0.675], [10.821, 1.961, 3.222], [6.521, 1.657, 14.09], [10.627, 9.54, 5.678], [7.483, 3.501, 4.122], [12.106, 2.863, 12.488], [10.441, 3.407, 0.862], [3.033, 1.558, 10.242], [2.843, 3.284, 13.994], [13.306, 1.245, 9.861]]}}, "run_times": ["melt and quench on a learned NEP in LAMMPS, and an anneal on PET-MAD-S 1.6, 6 runs (100 atoms): 621 to 657 s each on 4 vCPUs (Intel Xeon).", "r²SCAN+rVV10 relaxation in VASP, 6 runs (100 atoms): 1,259 to 2,860 s each on 16 vCPUs (AMD EPYC, Intel Xeon).", "a step, with no result, 4 runs: 121 to 174 s each on 16 vCPUs (AMD EPYC, Intel Xeon).", "r²SCAN+rVV10 elastic constants in VASP, 6 runs (100 atoms): 1,539 to 2,951 s each on 16 vCPUs (AMD EPYC, Intel Xeon).", "HSE06 levels in VASP, 4 runs (100 atoms): 274 to 331 s each on 16 vCPUs (AMD EPYC, Intel Xeon).", "r²SCAN optical spectrum in VASP, 4 runs (100 atoms): 547 to 755 s each on 16 vCPUs (AMD EPYC, Intel Xeon)."]}